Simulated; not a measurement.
{"formula": "Pd9In2Te", "space_group": "P4/mmm", "property": "optical response and colour of a metal", "method": {"name": "r²SCAN", "program": "dft", "known_error": "In our tests on 21 metals, its reflectance near 633 nm missed the measured one by 4 percentage points in the median, but by 19 to 28 in copper, TiN and AuAl₂, and in an earlier test by 38 in VN."}, "notes": ["The spectrum is that of independent particles, without local fields or spin–orbit coupling. The free electrons' damping isn't calculated, but taken as 0.1 eV. The transitions between bands are smeared by 0.1 eV, and their lifetimes, which would smooth peaks and dips, are left out.", "A reflectance is a flat surface's at normal incidence, and the colour is that of its mirror reflection in daylight. They and ε are means over polarisations. The film is free-standing and has that mean ε, and the sunlight is AM1.5G. The sphere is far smaller than the wavelength, and a value for a range is a mean over photon energy.", "The lowest plasmon is taken as the first energy at which ε₁ rises through zero with an ε₂ under 2, or under 5 if that zero is sharp."], "structure": {"cell": {"a": 4.004, "c": 12.109}, "sites": [["Pd", "1a", 0, 0, 0], ["Pd", "2e", 0, 0.5, 0.5], ["Pd", "2g", 0, 0, 0.3325], ["Pd", "4i", 0, 0.5, 0.168], ["In", "2h", 0.5, 0.5, 0.3376], ["Te", "1c", 0.5, 0.5, 0]], "relaxed_in": "r²SCAN", "starting_structure": "a calculated one from the Alexandria database"}, "values": {"unscreened_plasma_energy_of_free_electrons_eV": 2.82, "least_unscreened_plasma_energy_over_polarisations_eV": 2.38, "polarisation_of_plasmon_and_onset": "across c", "lowest_plasmon_eV": null, "interband_onset_eV": null, "reflectance_percent": {"450 nm": 62, "550 nm": 63, "633 nm": 63, "650 nm": 63}, "permittivity_at_633_nm": {"ε1": -6.2, "ε2": 28}, "interband_ε2": {"0.5 eV": 58, "0.75 eV": 49, "1 eV": 49, "1.25 eV": 45, "1.5 eV": 36, "2 eV": 27, "3 eV": 11, "5 eV": 5.3}, "plasmonic_quality_−ε1/ε2_at_633_nm": 0.22, "colour_CIELAB": {"L*": 83, "a*": 0, "b*": 0, "C*": 0}, "sunlight_absorbed_by_an_opaque_piece_percent": 37, "daylight_through_a_10_nm_film_percent": 18, "width_of_hyperbolic_range_eV": 0.0, "absorption_of_a_small_sphere_in_water_um2_per_um3": {"400 to 700 nm": 14, "700 to 1350 nm": 3.6}, "mean_interband_ε2_from_800_to_2500_nm": 47}, "ground_state": {"method": "r²SCAN", "program": "dft", "energy_above_hull_meV_per_atom": 39, "magnetic_order": "none"}, "notes_on_the_results": {"notes": ["The free electrons' plasma energy is 2.82 eV (3.0 across c and 2.4 along c). The plasmon is given for light polarised across c, where the crystal conducts best. That polarisation's ε₁ first rises through zero at 0.56 eV, but with an ε₂ of 63 that is too damped to count as a plasmon. That polarisation has no plasmon up to 24 eV.", "For light polarised across c, the ε₂ of the transitions between bands is already over 1 at 0.3 eV, the lowest energy that is looked at, so no onset is given.", "The absorption of a small sphere of it in water has no strong, clear peak between 0.5 and 5 eV, but rises to 87 μm² per μm³ by 5 eV. The sphere's plasmon needs ε₁ near −3.5 and a small ε₂.", "From 5.86 eV to 6.17 eV, ε₁ is negative for one polarisation and positive for another, and that is the widest of several such stretches. But to count as hyperbolic it has to be larger in size than ε₂ in both, and no such range is 0.05 eV wide. Within that stretch it comes nearest at 5.96 eV, where ε is 0.08 + 4.3i across c and −0.35 + 4.1i along c."]}, "run_times": {"this_property": ["r²SCAN single point with independent-particle optics (12 atoms, 324 k-points, 162-point k-mesh for the optics, 207 bands, k·p interpolation between the k-points): 2.7 min on 4 vCPUs (AMD EPYC)."]}}